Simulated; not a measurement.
{"formula": "CuGaOS", "space_group": "P2_1/c", "property": "quasiparticle band gap", "method": {"name": "G₀W₀ from r²SCAN with the DFT code's correction for the incomplete basis, without phonons or spin–orbit coupling, but for the values that name the coupling", "program": "The DFT code, with the basis correction from", "known_error": "In our tests on 40 compounds of Cu, G₀W₀ from r²SCAN with the basis correction and the self-energy's diagonal alone missed 26 measured band gaps by 0.3 eV on average (by 14% in the median) and by 0.8 at worst, and was too wide in 6 and too narrow in 20. It lay from 0.19 eV below to 0.78 eV above the 14 measured optical gaps, which excitons can lower, and differed from them by 7% in the median. Spin–orbit coupling was included in those tests."}, "notes": ["For the gap with spin–orbit coupling, each band edge is moved as the coupling moves it in r²SCAN.", "Excitons absorb light below this gap: by some tens of meV in a covalent semiconductor, by up to several tenths of an eV in an oxide, and by 1 to 4 eV where molecular ions or separate groups, such as NO₂⁻ or VO₄³⁻, hold them.", "Coordinates of k are in the reciprocal axes of the conventional cell."], "caution": "Some of these results are doubtful; see the notes after them.", "structure": {"cell": {"a": 8.685, "b": 5.255, "c": 5.884, "beta": 86.36}, "sites": [["Cu", "4e", 0.0231, 0.2452, 0.4938], ["Ga", "4e", 0.3911, 0.0846, 0.6725], ["O", "4e", 0.468, 0.1907, 0.3785], ["S", "4e", 0.1461, 0.5139, 0.2384]], "relaxed_in": "r²SCAN", "starting_structure": "a calculated one from the Open Quantum Materials Database"}, "values": {"band_gap_eV": 1.5, "gap_type": "direct, or nearly so", "valence_top_at": "Γ", "conduction_bottom_at": "Γ", "least_direct_gap_eV": 1.5, "numerical_error_eV": 0.25, "quasiparticle_weight_at_valence_top": 0.7, "quasiparticle_weight_at_conduction_bottom": 0.77, "gap_between_the_same_states_in_r²SCAN_eV": 0.44, "gap_between_the_same_states_with_bare_exchange_eV": 9.1, "band_gap_with_spin_orbit_eV": 1.49, "least_direct_gap_with_spin_orbit_eV": 1.49}, "ground_state": {"method": "r²SCAN", "program": "dft", "energy_above_hull_meV_per_atom": 90, "band_gap_eV": 0.44, "magnetic_order": "none"}, "notes_on_the_results": {"notes": ["Other k-points, in another valley or along a flat band, lie so near an edge in energy that whether the gap is direct is too close to tell. Taken at face value, the valence band is 0.02 eV lower at the zone-boundary point k = (0.5, 0, 0) than at Γ.", "On 144 k-points, with the screening and the empty bands cut off at 100 eV, G₀W₀'s gap is an unconverged 1.04 eV between the final edge states. Extrapolating the mesh, from 64 and 144 points, changes that by +0.04 eV. The DFT code's own correction for the incomplete basis, taken from two further runs on 64 k-points, one without it and one with it and with the program's own choice of bands and screening cutoff, changes it by +0.42 eV. The numerical error is about ±0.25 eV, mostly from the basis. The basis's share of that error isn't measured for this crystal, but is taken as 40% of the correction, and at least 0.25 eV.", "G₀W₀ more than doubles r²SCAN's gap, so it depends more than usual on that start. In our tests on 14 such crystals (with an extrapolated basis), a start from HSE06 gave 0.1 to 1.3 eV more, with a median of 0.45.", "The compact d levels of Cu converge very slowly with the basis in GW, so where they form a band edge, the gap rests on the DFT code's correction for that basis, and may be off by a few tenths of an eV.", "Spin–orbit coupling changes r²SCAN's gap by under 0.02 eV.", "As is usual, this G₀W₀ takes only the self-energy's diagonal, and linearises the quasiparticle equation. The weights Z are from the runs without the basis correction.", "The DFT code gives the quasiparticle levels and their correction for the basis, and our own scripts extrapolate them in k-points and interpolate them onto a denser mesh of k-points."]}, "run_times": {"this_property": ["G₀W₀@r²SCAN quasiparticle energies with their ground state (16 atoms, 8 k-points, 697 bands, 100 eV screening cutoff): 25 s on 4 vCPUs (AMD EPYC).", "G₀W₀@r²SCAN quasiparticle energies with their ground state (16 atoms, 18 k-points, 697 bands, 100 eV screening cutoff): 18 s on 16 vCPUs (AMD EPYC).", "G₀W₀@r²SCAN quasiparticle energies with their ground state, 2 runs (16 atoms, 697 bands, 100 eV screening cutoff): 44 s (64 k-points) and 3.3 min (144 k-points) on 60 vCPUs (Intel Xeon).", "r²SCAN single point with band energies, 2 runs (16 atoms, 90 k-points): 12 s (bands at 17 k-points) and 17 s (bands at 7 k-points) on 4 vCPUs (AMD EPYC).", "r²SCAN single point with band energies (16 atoms, 90 k-points, bands at 40 k-points): 11 s on 16 vCPUs (AMD EPYC).", "G₀W₀@r²SCAN quasiparticle energies without the basis correction, with their ground state (16 atoms, 64 k-points, 697 bands, 100 eV screening cutoff): 13 min on 4 vCPUs (Intel Xeon).", "G₀W₀@r²SCAN quasiparticle energies with the basis correction, with their ground state (16 atoms, 64 k-points, 444 bands, 100 eV screening cutoff): 11 min on 4 vCPUs (Intel Xeon).", "r²SCAN+SOC single point with band energies (16 atoms, 60 k-points, with a search for the band edges over many further k-points): 13 s on 16 vCPUs (AMD EPYC).", "Together these used 5.9 vCPU-hours."]}}